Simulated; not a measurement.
{"formula": "Cs4VCl6", "space_group": "P4/mnc", "property": "relaxed structure and formation energy", "method": {"name": "r²SCAN+U+rVV10 (U = 1 eV on V)", "program": "dft", "known_error": "On oxides and halides with a U in our tests, it missed measured formation enthalpies by 0.03 eV per atom and volumes by 2% on average. Its competing phases and elements may have used any of our builds. Put on one zero, their energies agreed within 0.13 meV per atom in nine of ten, but about one magnetic run in fifty ended in another state."}, "notes": ["A learned potential took the relaxation's first steps, and DFT finished it. No distortion of lower symmetry was looked for, except any that an order of spins or orbitals brings, so the crystal may be unstable against one.", "The hull is built from a list of measured and predicted phases of these elements, in the same method. Most of those were relaxed by a learned potential and then loosely by DFT, which in a few left the potential's cell as it was.", "The energies of the metals with a U, and of O₂, F₂ and Cl₂, each have a shift that is fitted to measured formation enthalpies.", "A label such as Cl1 counts that element's sites, in the structure's order.", "The formation energy is relative to bcc Cs, V's fitted energy and Cl₂'s fitted energy.", "Our list of phases has no other structure of this formula, so none was compared.", "In our tests on five chlorides and bromides, the gap in r²SCAN with a U was up to 1.5 eV too narrow.", "r²SCAN+U+rVV10 can choose the wrong magnetic order, or give one to a crystal that really has none."], "caution": "Some of these results are doubtful; see the notes after them.", "values": {"formation_energy_eV_per_atom": -2.083, "energy_above_hull_meV_per_atom": 64, "band_gap_eV": 3.25, "gap_is_direct": true, "least_direct_gap_eV": 3.25, "density_g_per_cm3": 3.41, "volume_Å3_per_atom": 35.26, "magnetic_order": "ferromagnetic", "kind_of_order_is_decided_in_this_method": false, "net_moment_μB_per_formula_unit": 3.0, "dimensions_of_bonding": 3, "is_polar": false, "nearest_neighbours_Å": {"V–Cl": 2.51, "Cs–Cl": 3.39}, "neighbours": {"Cs": "8 Cl (2 at 3.39, 4 at 3.40 and 2 at 4.25 Å), 1 Cs at 3.97 Å and 2 V at 4.16 Å", "V": "6 Cl (2 at 2.51 and 4 at 2.59 Å) [VCl₆ octahedron]", "Cl1": "1 V at 2.51 Å and 4 Cs at 3.39 Å", "Cl2": "1 V at 2.59 Å and 6 Cs (4 at 3.40 and 2 at 4.25 Å)"}, "lowest_mixture_of_other_formulas": [{"formula": "CsCl", "space_group": "Pm-3m", "share_of_atoms": 0.545, "formation_energy_eV_per_atom": -2.285, "structure_is_from": "the Materials Project"}, {"formula": "CsVCl3", "space_group": "P6_3/mmc", "share_of_atoms": 0.455, "formation_energy_eV_per_atom": -1.98, "structure_is_from": "the Materials Project"}], "energy_above_that_mixture_meV_per_atom": 64}, "structure": {"cell": {"a": 8.968, "c": 9.644}, "sites": [["Cs", "8g", 0.1567, 0.6567, 0.25], ["V", "2a", 0, 0, 0], ["Cl", "4e", 0, 0, 0.2601], ["Cl", "8h", 0.1006, 0.2704, 0]], "relaxed_in": "r²SCAN+U+rVV10 (U = 1 eV on V)", "before_relaxation": {"source": "a calculated one from the Alexandria database", "space_group": "P4/mnc", "cell": {"a": 9.364, "c": 9.858}, "sites": [["Cs", "8g", 0.1749, 0.6749, 0.25], ["V", "2a", 0, 0, 0], ["Cl", "4e", 0, 0, 0.2555], ["Cl", "8h", 0.0798, 0.2625, 0]]}}, "notes_on_the_results": {"notes": ["The magnetic order is undecided, since the lowest states are too close to rank with confidence. The spins lie 8.0 Å or more apart and hardly couple, so they would be paramagnetic at all but the lowest temperatures.", "The gap depends on the order: in r²SCAN+U+rVV10 and on the same k-points, another state, with opposed spins and no net moment, has a gap that is 0.08 eV wider.", "Occupations of the d shells' natural orbitals, out of 1 for each spin, with U = 1 eV on V: V, majority 0.99 × 3, 0.16, 0.14 and minority 0.13, 0.11, 0.03 × 3.", "The band gap is direct, at Γ. Both edges of the gap belong to the majority spin."]}, "run_times": {"relaxation_and_ground_state": ["The learned potential PET-OMat, first guess at the structure, which DFT may not use (22 atoms): 7 s on 4 vCPUs (AMD EPYC).", "r²SCAN+U+rVV10 single point, 2 runs (spin-polarised): 14 s (22 atoms, 3×3×3 k-mesh) and 19 s (44 atoms, 4 k-points, light settings) on 16 vCPUs (Intel Xeon).", "r²SCAN+U+rVV10 single point, 2 runs (22 atoms, 8 k-points, spin-polarised, light settings): 24 to 33 s each on 4 vCPUs (Intel Xeon).", "r²SCAN+U+rVV10 relaxation, 3 runs (22 atoms, spin-polarised): from 10 s to 23 s (both of those: 54 k-points, 2 steps) on 16 vCPUs, summing to 50 s.", "r²SCAN+U+rVV10 single point (22 atoms, 8 k-points, light settings): 71 s on 4 vCPUs (Intel Xeon).", "r²SCAN+U+rVV10 single point with band energies, 2 runs (22 atoms, 54 k-points, spin-polarised): 19 s (bands at 5 k-points) and 72 s (bands at 52 k-points) on 16 vCPUs (Intel Xeon).", "Together these used 55 vCPU-minutes."]}}